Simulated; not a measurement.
{"material": "amorphous Hf₀.₈Al₀.₂O₁.₆₃N₀.₁₈ on 4H-SiC", "family": "amorphous insulators on GaN and silicon carbide", "design": {"channel": "4H-SiC", "host": "Hf", "guest": "Al", "share": 0.2, "nitrogen": 0.1}, "what": "one cell of amorphous Hf₀.₈Al₀.₂O₁.₆₃N₀.₁₈", "formula": "Al7Hf30N7O60", "method": "Quenched from the melt with the learned potential PET-MAD, which also gave the vibrations, and relaxed with its cell in r²SCAN (our DFT code). The gap with vibrations is from one snapshot, so its difference from the gap at rest is noisy. A gap is at Γ. It passes over one filled level for every 20 anions, and up to as many empty ones that are spread over fewer than ten atoms. The optical permittivity is from r²SCAN in VASP.", "check_against_measurements": {"summary": "Barriers for holes were compared with 18 photoemission values from three groups, mostly of simple oxides on GaN. A change of insulator within one group's values was 0.63 eV off, against 1.03 eV for predicting no change, but among the metal oxides alone it was hardly better than predicting no change. Barriers for electrons failed the same check (1.6 eV off, no better than no change), and oxynitrides, the interface's own dipole and the other properties are unchecked.", "properties": {"barrier for holes": {"bar": "missed, with an error in a change of 0.63 eV, where 0.5 was allowed and predicting no change gives 1.03", "least_change_taken_as_resolved": "0.65 eV"}}, "failed": {"barrier for electrons": "an error in a change of 1.63 eV, against a bar of 0.50 and 1.60 for predicting no change"}}, "known_limit": "Against 12 measured cases on GaN and SiC, ten of this method's conduction edges were within about 0.8 eV, as often high as low. MgO's was about 3 eV too low, and that of an oxide of Al and Ti 1.5 eV too high. So a change in the barrier for electrons between insulators was no better than predicting none.", "caveats": ["By our own rule, a cell is partly crystallised if its cations' strongest Bragg peak is over half a perfect crystal's. Glassy ones have 0.15 to 0.4 of it, and some lie between.", "The hybrid's gaps of these glasses can miss those of real films by about 2 eV either way. Silica's is 9.9 eV against a measured 8.9 (Afanas'ev and Stesmans, 2000), and MgO's barriers on GaN are 2.3 eV for holes and 0.1 for electrons, against a measured 1.2 and 2.8 (Supardan and colleagues, 2019)."], "quench_ps": 13.8, "partly_crystallised": false, "density_g_cm3": 8.151, "optical_permittivity_zz": 4.045, "gap_ev": {"r2scan": 4.114, "hse06": 5.043, "dielectric_dependent_pbe0": 5.765, "dielectric_dependent_pbe0_with_vibrations": 5.916}, "cations": {"Al": {"anions_around": 4.429, "median_bond_angstrom": 1.824}, "Hf": {"anions_around": 6.433, "median_bond_angstrom": 2.114}}, "largest_force_left_ev_angstrom": 0.035, "structure_from_learned_potential": {"lattice_angstrom": [[11.041, 0.0, 0.0], [0.0, 11.041, 0.0], [0.0, 0.0, 11.041]], "sites_fractional": [["O", 0.1825, 0.9873, 0.5272], ["Hf", 0.8368, 0.9122, 0.9743], ["Hf", 0.587, 0.0246, 0.5404], ["Hf", 0.8531, 0.8523, 0.4677], ["O", 0.8979, 0.7311, 0.938], ["O", 0.0689, 0.629, 0.7007], ["O", 0.8216, 0.5755, 0.7868], ["Hf", 0.7639, 0.1205, 0.2732], ["Al", 0.3097, 0.9193, 0.4494], ["Hf", 0.0431, 0.7048, 0.0741], ["O", 0.2015, 0.5042, 0.455], ["O", 0.5357, 0.1343, 0.9322], ["Hf", 0.5814, 0.0177, 0.061], ["Hf", 0.3956, 0.4699, 0.7798], ["O", 0.8984, 0.5935, 0.129], ["O", 0.5934, 0.0793, 0.3688], ["O", 0.6502, 0.6151, 0.9707], ["O", 0.9311, 0.3623, 0.8763], ["Hf", 0.4214, 0.0024, 0.811], ["O", 0.5778, 0.0231, 0.7291], ["Hf", 0.8037, 0.5391, 0.972], ["Al", 0.2944, 0.4023, 0.36], ["O", 0.5577, 0.6629, 0.5146], ["O", 0.9817, 0.2086, 0.4147], ["N", 0.2335, 0.2633, 0.2914], ["Hf", 0.6692, 0.54, 0.6843], ["O", 0.4969, 0.4664, 0.1257], ["Hf", 0.4393, 0.1579, 0.282], ["O", 0.6053, 0.1888, 0.1753], ["Hf", 0.32, 0.8686, 0.1226], ["N", 0.0285, 0.7447, 0.2976], ["O", 0.6534, 0.8633, 0.9688], ["Hf", 0.5189, 0.7371, 0.9273], ["N", 0.719, 0.4785, 0.5139], ["O", 0.1986, 0.8205, 0.9741], ["O", 0.4379, 0.7237, 0.0917], ["O", 0.3441, 0.0725, 0.406], ["Hf", 0.2097, 0.2181, 0.1147], ["O", 0.0821, 0.8416, 0.7882], ["O", 0.183, 0.2757, 0.5614], ["N", 0.1004, 0.582, 0.9441], ["Hf", 0.8843, 0.3498, 0.4578], ["Hf", 0.8501, 0.0697, 0.7008], ["O", 0.7811, 0.7073, 0.3515], ["O", 0.2734, 0.7563, 0.5046], ["O", 0.7299, 0.2733, 0.3887], ["Al", 0.908, 0.6242, 0.2891], ["O", 0.8696, 0.9621, 0.3197], ["O", 0.9367, 0.492, 0.3643], ["Al", 0.0071, 0.9136, 0.2495], ["O", 0.9663, 0.4228, 0.6209], ["N", 0.7646, 0.0407, 0.0929], ["Hf", 0.5913, 0.3467, 0.4843], ["O", 0.4045, 0.8164, 0.7748], ["O", 0.2233, 0.0308, 0.0707], ["O", 0.4492, 0.9004, 0.5403], ["O", 0.9857, 0.8476, 0.5846], ["O", 0.2971, 0.6005, 0.6819], ["O", 0.5902, 0.2026, 0.5904], ["Hf", 0.1111, 0.3968, 0.9289], ["O", 0.7349, 0.3664, 0.0182], ["O", 0.4524, 0.9892, 0.1896], ["O", 0.5053, 0.4264, 0.6393], ["O", 0.3214, 0.5408, 0.282], ["O", 0.2483, 0.3996, 0.0524], ["Hf", 0.868, 0.2185, 0.0169], ["Hf", 0.14, 0.473, 0.6204], ["Hf", 0.1246, 0.9977, 0.9206], ["Hf", 0.9162, 0.7353, 0.7388], ["N", 0.2219, 0.3889, 0.7725], ["O", 0.2908, 0.8432, 0.3039], ["Al", 0.866, 0.3535, 0.7302], ["Hf", 0.3442, 0.5534, 0.1007], ["O", 0.2122, 0.6877, 0.155], ["Hf", 0.1972, 0.6896, 0.83], ["O", 0.9892, 0.884, 0.0904], ["Hf", 0.1485, 0.1459, 0.411], ["O", 0.1075, 0.0287, 0.2799], ["O", 0.0415, 0.2831, 0.0625], ["O", 0.1717, 0.1869, 0.9018], ["Al", 0.705, 0.6338, 0.4662], ["O", 0.5022, 0.3598, 0.8803], ["O", 0.5292, 0.6304, 0.7591], ["Hf", 0.4225, 0.7271, 0.6117], ["N", 0.7625, 0.9827, 0.5522], ["O", 0.8613, 0.2383, 0.1913], ["O", 0.4462, 0.3358, 0.3778], ["O", 0.3953, 0.179, 0.7388], ["O", 0.7612, 0.1617, 0.8357], ["O", 0.3941, 0.2223, 0.1107], ["Hf", 0.2059, 0.6792, 0.3475], ["O", 0.7079, 0.3789, 0.7563], ["O", 0.7865, 0.7087, 0.5932], ["O", 0.2398, 0.0035, 0.7669], ["Hf", 0.5925, 0.2254, 0.7755], ["Hf", 0.2173, 0.1967, 0.7221], ["Al", 0.1038, 0.9384, 0.6547], ["O", 0.8466, 0.2356, 0.6238], ["O", 0.3572, 0.6006, 0.9126], ["O", 0.4344, 0.9192, 0.9718], ["O", 0.8385, 0.9013, 0.7883], ["O", 0.0349, 0.0779, 0.7028], ["O", 0.9544, 0.0607, 0.9384], ["Hf", 0.5504, 0.3191, 0.0539]]}, "structure_after_r2scan": {"lattice_angstrom": [[11.091, 0.005, -0.245], [0.005, 10.708, -0.259], [-0.245, -0.259, 11.336]], "sites_fractional": [["O", 0.1865, 0.0018, 0.5363], ["Hf", 0.8363, 0.9102, 0.9674], ["Hf", 0.5865, 0.0241, 0.5578], ["Hf", 0.849, 0.8483, 0.4665], ["O", 0.8958, 0.7214, 0.9275], ["O", 0.0736, 0.6334, 0.6972], ["O", 0.8291, 0.5664, 0.7658], ["Hf", 0.7959, 0.1357, 0.2669], ["Al", 0.3053, 0.9203, 0.4519], ["Hf", 0.0332, 0.6924, 0.0697], ["O", 0.2025, 0.5076, 0.4489], ["O", 0.5438, 0.1384, 0.9434], ["Hf", 0.5861, 0.0206, 0.0713], ["Hf", 0.397, 0.4625, 0.78], ["O", 0.8925, 0.5795, 0.1177], ["O", 0.5571, 0.1257, 0.4155], ["O", 0.6499, 0.612, 0.9538], ["O", 0.9296, 0.3733, 0.8734], ["Hf", 0.4245, 0.0101, 0.8196], ["O", 0.5751, 0.0165, 0.7372], ["Hf", 0.7999, 0.5267, 0.9524], ["Al", 0.2924, 0.4065, 0.3567], ["O", 0.5617, 0.6553, 0.5318], ["O", 0.9622, 0.1922, 0.4012], ["N", 0.2263, 0.2623, 0.2866], ["Hf", 0.6561, 0.539, 0.6823], ["O", 0.5013, 0.4766, 0.1323], ["Hf", 0.4294, 0.1588, 0.2886], ["O", 0.6114, 0.1847, 0.191], ["Hf", 0.3178, 0.8741, 0.1269], ["N", 0.0218, 0.728, 0.2913], ["O", 0.6539, 0.8641, 0.9725], ["Hf", 0.5139, 0.7379, 0.927], ["N", 0.716, 0.4625, 0.5232], ["O", 0.2045, 0.8285, 0.9692], ["O", 0.4386, 0.731, 0.0904], ["O", 0.3245, 0.0701, 0.3927], ["Hf", 0.2154, 0.2305, 0.1095], ["O", 0.0823, 0.8472, 0.7854], ["O", 0.1753, 0.275, 0.554], ["N", 0.1044, 0.5832, 0.9364], ["Hf", 0.8826, 0.3491, 0.4653], ["Hf", 0.8548, 0.0759, 0.7005], ["O", 0.7732, 0.69, 0.3532], ["O", 0.2657, 0.7591, 0.504], ["O", 0.7328, 0.2661, 0.3877], ["Al", 0.8976, 0.6094, 0.28], ["O", 0.8586, 0.9508, 0.3173], ["O", 0.925, 0.4812, 0.3623], ["Al", 0.9922, 0.8959, 0.2509], ["O", 0.9728, 0.4326, 0.6161], ["N", 0.7745, 0.0525, 0.0855], ["Hf", 0.59, 0.3171, 0.4884], ["O", 0.4085, 0.8205, 0.7754], ["O", 0.2203, 0.0395, 0.0759], ["O", 0.4459, 0.9005, 0.5399], ["O", 0.9876, 0.8515, 0.5789], ["O", 0.2986, 0.5973, 0.6791], ["O", 0.6167, 0.2015, 0.6206], ["Hf", 0.114, 0.3926, 0.9165], ["O", 0.7324, 0.3574, 0.0161], ["O", 0.4609, 0.9879, 0.1979], ["O", 0.507, 0.4137, 0.646], ["O", 0.3114, 0.5385, 0.2714], ["O", 0.2526, 0.4045, 0.0424], ["Hf", 0.8721, 0.2168, 0.0137], ["Hf", 0.1468, 0.4759, 0.6116], ["Hf", 0.1323, 0.0034, 0.9125], ["Hf", 0.9185, 0.7346, 0.7304], ["N", 0.2199, 0.3882, 0.7641], ["O", 0.2979, 0.8381, 0.3065], ["Al", 0.8677, 0.3866, 0.7261], ["Hf", 0.3471, 0.5609, 0.0993], ["O", 0.2085, 0.6963, 0.1485], ["Hf", 0.1981, 0.6906, 0.8323], ["O", 0.9722, 0.8707, 0.0959], ["Hf", 0.1419, 0.144, 0.4022], ["O", 0.0991, 0.006, 0.2883], ["O", 0.0476, 0.2847, 0.0481], ["O", 0.1845, 0.1897, 0.8923], ["Al", 0.7046, 0.6202, 0.4696], ["O", 0.5015, 0.3662, 0.8945], ["O", 0.5211, 0.6305, 0.7594], ["Hf", 0.4181, 0.7268, 0.6138], ["N", 0.7614, 0.9826, 0.5529], ["O", 0.8782, 0.2552, 0.1853], ["O", 0.4399, 0.344, 0.3871], ["O", 0.3988, 0.1846, 0.7397], ["O", 0.7682, 0.1572, 0.8398], ["O", 0.3998, 0.2286, 0.1185], ["Hf", 0.2028, 0.68, 0.34], ["O", 0.7093, 0.3895, 0.7769], ["O", 0.7922, 0.709, 0.5859], ["O", 0.2459, 0.9997, 0.7623], ["Hf", 0.6021, 0.2319, 0.7946], ["Hf", 0.2194, 0.1927, 0.71], ["Al", 0.1089, 0.9388, 0.6533], ["O", 0.8539, 0.2465, 0.6345], ["O", 0.3595, 0.6011, 0.9112], ["O", 0.4328, 0.928, 0.9776], ["O", 0.8394, 0.9009, 0.7848], ["O", 0.0394, 0.0816, 0.708], ["O", 0.9636, 0.0543, 0.9408], ["Hf", 0.5541, 0.3198, 0.0657]]}, "run_times": ["r²SCAN and HSE06 on the channel's crystal in our DFT code (8 atoms): 8 s on 16 vCPUs (Intel Xeon).", "melt, quench and vibrations of the glass with PET-MAD, 6 runs (104 atoms): 1,847 to 2,560 s each on 4 vCPUs (AMD EPYC).", "r²SCAN relaxation of the glass in our DFT code, 6 runs (104 atoms): 311 to 890 s each on 16 vCPUs (Intel Xeon).", "levels of the glass in our DFT code, once with HSE06 and twice with dielectric-dependent PBE0, 6 runs (104 atoms): 558 to 690 s each on 16 vCPUs (Intel Xeon).", "melt and quench of the insulator on the channel with PET-MAD, 10 runs (278 atoms): 797 to 2,827 s each on 16 vCPUs (AMD EPYC, Intel Xeon).", "r²SCAN relaxation of the stack in our DFT code, 10 runs (374 atoms): 244 to 750 s each on 16 vCPUs (Intel Xeon)."]}